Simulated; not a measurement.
{"formula": "RhSn2", "space_group": "Cmce", "property": "lattice thermal conductivity", "of": {"temperature_K": 300}, "method": {"name": "the phonons' Boltzmann equation with three-phonon, four-phonon and isotope scattering but none by electrons, and wave-like tunnelling between branches, on forces from r²SCAN", "program": "The DFT code, phono3py 4.13 and FourPhonon 1.3, with our own scripts for the force constants", "known_error": "In our test on six metals, against the lattice's part in published calculations that have the electrons' scattering, three came within 15% and three were about 2 to 4 times too high, and four carbides and nitrides that we checked for their high values were 4 to 9 times too high."}, "notes": ["The conductivity is a mean over directions, for the perfect lattice as it is at 0 K, whether or not that survives to this temperature.", "The force constants were fitted to the forces in 118 randomly displaced supercells, without the long-range forces of Born charges, which need a gap.", "In r²SCAN the crystal has no gap, or one of under 0.1 eV. Heat that electrons carry, which is most of a good metal's, is left out, and so is their scattering of phonons. In our test, InAs, InSb and black phosphorus, whose calculated gaps are under 0.1 eV, came within 13% of their measured conductivities. Cu, TiC and θ-TaN came within 15% of the lattice's part in published calculations that have that scattering, but W was 4 times as high. Al was about 2 to 3.5 times as high as published even without it. TiN, HfN, TaC and NbC, which were checked for their high values, were 4 to 9 times as high as published lattice parts.", "The strongest bonds set the cubic forces' share, which says little of a loosely held atom.", "The carriers' medians are weighted by the heat that each mode carries, and that of the free path needn't be the product of the other two. These medians follow whichever modes still carry the heat, so more scattering can raise them.", "Branches are counted from the lowest at each wavevector.", "The phonons' mesh has 810 wavevectors, and a listed mode's share of the heat is that of all its equivalent wavevectors together. The modes nearest Γ also stand for the longer waves that the mesh misses, so their shares, and those of the lowest frequencies, depend on the mesh.", "Tunnelling between branches is in the conductivity, and is left out of the shares of the heat and of the medians. Tunnelling isn't calculated again for any figure in grains, with one isotope or without four-phonon scattering.", "The grains' walls are taken to scatter every phonon.", "The heat capacity and the diffusivity too are the vibrations' alone.", "The supercells' electrons are smeared by 0.2 eV, which weakens any anomaly that comes from the Fermi surface.", "Wavevectors q are in the reciprocal axes of the conventional cell.", "The values leave out spin–orbit coupling."], "structure": {"cell": {"a": 12.292, "b": 6.325, "c": 6.328}, "sites": [["Rh", "8d", 0.118, 0, 0], ["Sn", "8e", 0.25, 0.247, 0.25], ["Sn", "8f", 0, 0.1636, 0.6634]], "relaxed_in": "r²SCAN", "starting_structure": "a calculated one from the Materials Project"}, "values": {"conductivity_W_per_m_K": 3.8, "conductivity_by_axis_W_per_m_K": {"a": 3.4, "b": 4.0, "c": 4.0}, "isotopically_pure_conductivity_W_per_m_K": 3.8, "conductivity_in_100_nm_grains_W_per_m_K": 2.6, "lattice_thermal_diffusivity_mm2_per_s": 1.9, "isochoric_heat_capacity_MJ_per_m3_K": 1.95, "heat_carriers": {"median_free_path_nm": 28, "median_speed_km_per_s": 2.2, "median_lifetime_ps": 9.8, "percent_of_heat_capacity_that_carries_half_the_heat": 0.99}, "frequency_below_which_heat_is_carried_cm-1": {"50%": 52, "90%": 124}, "percent_of_heat_by_frequency_cm-1": {"0 to 20": 13, "20 to 40": 28, "40 to 60": 18, "60 to 80": 15, "80 to 100": 8, "100 to 120": 6, "120 to 140": 7, "over 140": 4}, "percent_of_heat_by_branch": {"1": 15, "2": 24, "3": 29, "4": 4, "5": 3, "6": 1, "7 to 36": 24}, "modes_that_carry_the_most_heat": [{"branch": 3, "at": "q = (1/5, 0, 0)", "equivalent_wavevectors": 2, "frequency_cm-1": 24, "speed_km_per_s": 4.3, "lifetime_ps": 100, "percent_of_heat": 3.9}, {"branch": 3, "at": "q = (0, 1/9, 0)", "equivalent_wavevectors": 2, "frequency_cm-1": 27, "speed_km_per_s": 4.5, "lifetime_ps": 73, "percent_of_heat": 3.4}, {"branch": 3, "at": "q = (0, 0, 1/9)", "equivalent_wavevectors": 2, "frequency_cm-1": 27, "speed_km_per_s": 4.5, "lifetime_ps": 69, "percent_of_heat": 3.1}, {"branch": 2, "at": "q = (0, 1/9, 1/9)", "equivalent_wavevectors": 4, "frequency_cm-1": 20, "speed_km_per_s": 2.4, "lifetime_ps": 95, "percent_of_heat": 2.0}, {"branch": 3, "at": "q = (0, 1/9, 1/9)", "equivalent_wavevectors": 4, "frequency_cm-1": 37, "speed_km_per_s": 4.4, "lifetime_ps": 25, "percent_of_heat": 1.9}, {"branch": 2, "at": "q = (1/5, 1/9, 0)", "equivalent_wavevectors": 4, "frequency_cm-1": 19, "speed_km_per_s": 2.4, "lifetime_ps": 83, "percent_of_heat": 1.7}, {"branch": 2, "at": "q = (1/5, 0, 1/9)", "equivalent_wavevectors": 4, "frequency_cm-1": 19, "speed_km_per_s": 2.4, "lifetime_ps": 82, "percent_of_heat": 1.7}, {"branch": 3, "at": "q = (1/5, 0, 1/9)", "equivalent_wavevectors": 4, "frequency_cm-1": 35, "speed_km_per_s": 4.3, "lifetime_ps": 24, "percent_of_heat": 1.6}], "heat_capacity_weighted_anharmonic_linewidth_percent_of_frequency": 1.7, "cubic_forces_at_classical_thermal_displacements_percent_of_harmonic": 20, "four_phonon_percent_of_heat_carrying_phonons_scattering": 6, "tunnelling_percent_of_conductivity": 6}, "ground_state": {"method": "r²SCAN", "program": "dft", "energy_above_hull_meV_per_atom": 0, "magnetic_order": "none"}, "notes_on_the_results": {"notes": ["The conductivity would be 7% higher without four-phonon scattering, and unchanged in the relaxation-time approximation.", "Our own correction for the longest sound waves, which phono3py's mesh samples poorly, gives 12% of the conductivity.", "A separate calculation of its harmonic spectrum, by frozen waves, found no imaginary mode at its own wavevectors."]}, "run_times": {"this_property": ["Drawing of randomly displaced supercells: 2 s on 4 vCPUs (AMD EPYC).", "r²SCAN single point, 122 runs: from 18 s (36 atoms, 24 k-points) to 1.8 min (60 atoms, 48 k-points) on 16 vCPUs (AMD EPYC), summing to 80 min.", "phono3py and FourPhonon, phonon Boltzmann transport with three-phonon scattering and randomly sampled four-phonon processes, after a fit of force constants to given forces (12 atoms, 810 three-phonon q-points): 4.6 min on 16 vCPUs (AMD EPYC).", "Together these used 23 vCPU-hours."]}}